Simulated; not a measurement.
{"formula": "Tl2SrSe2", "space_group": "R-3m", "property": "electric field gradients and quadrupole couplings", "method": {"name": "r²SCAN+rVV10", "program": "dft", "known_error": "In our tests on 74 crystals, 83 quadrupole couplings of various elements lay typically 10% from the measured ones, and within 25% four times in five, though small ones can be far off."}, "notes": ["The gradients are for atoms at rest. Vzz is the tensor's principal value of largest size. A coupling is the size of eQVzz/h, for the isotope's tabulated quadrupole moment Q (Stone, IAEA, INDC(NDS)-0833, 2021).", "Spin–orbit coupling is left out, which can move the gradients at and beside Tl. In our tests it moved some heavy elements' by next to nothing, and Bi's in Bi₂Se₃ by over half.", "We haven't compared a gradient at Tl with measurement, so the known error doesn't cover it.", "The remaining notes are on the crystal's structure and ground state.", "The gap in r²SCAN+rVV10 is typically 20 to 30% too narrow, by our tests.", "With spin–orbit coupling a gap in r²SCAN+rVV10 is usually too narrow, so it needn't be nearer the real one than the gap without."], "values": {"sites": {"Tl": {"Vzz_1e21_V_per_m2": -6.09, "asymmetry": 0.0}, "Sr": {"Vzz_1e21_V_per_m2": 0.36, "asymmetry": 0.0, "Vzz_axis": "along c", "isotope": "87Sr", "quadrupole_coupling_size_MHz": 2.68, "highest_NQR_line_MHz": 0.447}, "Se": {"Vzz_1e21_V_per_m2": -2.22, "asymmetry": 0.0}}}, "structure": {"cell": {"a": 4.404, "c": 27.998}, "sites": [["Tl", "6c", 0, 0, 0.2097], ["Sr", "3a", 0, 0, 0], ["Se", "6c", 0, 0, 0.3972]], "relaxed_in": "r²SCAN+rVV10", "starting_structure": "a calculated one from the Alexandria database"}, "ground_state": {"method": "r²SCAN+rVV10", "program": "dft", "energy_above_hull_meV_per_atom": 9, "magnetic_order": "none"}, "run_times": {"this_property": ["r²SCAN+rVV10 single point with electric field gradients (5 atoms, 338 k-points): 16 s on 4 vCPUs (Intel Xeon)."]}}